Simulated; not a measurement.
{"formula": "Zr2CoNi9", "space_group": "P4/mmm", "property": "electric field gradients and quadrupole couplings", "method": {"name": "r²SCAN", "program": "our DFT code", "known_error": "In our tests on 74 crystals, none a known magnet or with a U, 83 quadrupole couplings lay typically 10% from the measured ones, but small ones can be far off, and in four salts with nearly degenerate d orbitals Fe's Mössbauer splittings were mostly 1.6 to 3 times too large."}, "notes": ["The gradients are for atoms at rest. Vzz is the tensor's principal value of largest size. A coupling is the size of eQVzz/h, for the isotope's tabulated quadrupole moment Q (Stone, IAEA, INDC(NDS)-0833, 2021). A site's number counts its element's sites in the structure's order.", "The gradient at Ni1, Ni2, Ni3 and Ni4 is less sure than the known error says. In our repeats of gradients over 0.3 × 10²¹ V/m² that passed our other checks, our DFT code's and VASP's sizes differed by over a quarter at 17 of 48 sites of Ni and 12 of 44 of Ir, against 4% of all others.", "The gradients are those of the magnetic state, whose order, uneven filling of the orbitals or slight distortion can give a site a gradient or an asymmetry that the structure's symmetry forbids. Where it makes a site's atoms differ, the largest is given. An NQR line leaves out the hyperfine field of that order, which would split it.", "The remaining notes are on the crystal's structure and ground state.", "r²SCAN puts the magnetic metals Cr, Fe and Co too low in energy beside many of their compounds, so one that has been made can seem unstable, most of all where that element is among its competing phases.", "r²SCAN can give a metal moments that are too large, or that the real one lacks, and can choose the wrong order."], "caution": "Some of these results are doubtful; see the notes after them.", "structure": {"cell": {"a": 3.667, "c": 10.822}, "sites": [["Zr", "2g", 0, 0, 0.3247], ["Co", "1a", 0, 0, 0], ["Ni", "1c", 0.5, 0.5, 0], ["Ni", "2e", 0, 0.5, 0.5], ["Ni", "2h", 0.5, 0.5, 0.3276], ["Ni", "4i", 0, 0.5, 0.1512]], "relaxed_in": "r²SCAN", "starting_structure": "a calculated one from the Alexandria database"}, "values": {"sites": {"Zr": {"Vzz_1e21_V_per_m2": null}, "Co": {"Vzz_1e21_V_per_m2": -3.17, "asymmetry": 0.0, "Vzz_axis": "along c", "isotope": "59Co", "quadrupole_coupling_size_MHz": 32.1, "highest_NQR_line_MHz": 6.89}, "Ni1": {"Vzz_1e21_V_per_m2": 0.49, "asymmetry": 0.0, "isotope": "61Ni", "quadrupole_coupling_size_MHz": 1.94, "highest_NQR_line_MHz": 0.969}, "Ni2": {"Vzz_1e21_V_per_m2": -3.24, "asymmetry": 0.27, "isotope": "61Ni", "quadrupole_coupling_size_MHz": 12.7, "highest_NQR_line_MHz": 6.43}, "Ni3": {"Vzz_1e21_V_per_m2": -4.28, "asymmetry": 0.0, "isotope": "61Ni", "quadrupole_coupling_size_MHz": 16.8, "highest_NQR_line_MHz": 8.38}, "Ni4": {"Vzz_1e21_V_per_m2": -1.57, "asymmetry": 0.03, "isotope": "61Ni", "quadrupole_coupling_size_MHz": 6.16, "highest_NQR_line_MHz": 3.08}}}, "ground_state": {"method": "r²SCAN", "program": "our DFT code", "energy_above_hull_meV_per_atom": 71, "magnetic_order": "ferromagnetic", "kind_of_order_is_decided_in_this_method": false}, "notes_on_the_results": {"notes": ["In 10²¹ V/m², Vzz comes out as −0.14 (asymmetry 0.00) at Zr. That isn't given as a value, since it changes much with the k-points.", "By Löwdin's projections, Co's d orbitals hold 7.63 electrons, and dxy + dx²−y² − (dxz + dyz)/2 − dz² is −0.10, with z along the axis of Vzz. These counts move charge from anions to cations, so they compare only between sites with like neighbours, and to about 0.03 electron. A positive imbalance makes Vzz more positive, but uneven p orbitals, which aren't counted, often outweigh it.", "At Ni1, Ni2, Ni3 and Ni4, a coarser mesh of k-points may change the gradient by up to a quarter, or by 0.04 × 10²¹ V/m² where it is small.", "The remaining notes are on the crystal's structure and ground state.", "The magnetic order is undecided, since the lowest states are too close to rank with confidence."]}, "run_times": {"this_property": ["Our DFT code, r²SCAN single point with electric field gradients, 2 runs (12 atoms, spin-polarised): 57 s (588 k-points) and 86 s (1,296 k-points) on 16 vCPUs (Intel Xeon).", "Our DFT code, r²SCAN single point (12 atoms, 784 k-points, spin-polarised): 87 s on 16 vCPUs (Intel Xeon).", "Together these used 61 vCPU-minutes."]}}